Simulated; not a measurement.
{"formula": "Er6CoBr10", "space_group": "P-1", "property": "band gap", "method": {"name": "HSE06, without phonons or spin–orbit coupling", "program": "our DFT code", "known_error": "We have no test on such magnets, and in our tests on 44 magnetic insulators of 3d metals HSE06 missed the measured gap by 0.7 eV on average."}, "notes": ["The least direct gap is taken within one spin.", "If this gap lies between the filled and the empty d levels of Co, HSE06 may overstate it, since in pyrite it sets such levels over 1 eV farther apart than GW does (Zhang and Jiang, 2021, Front. Chem. 9, 747972).", "HSE06's band edges were sought on its k-mesh, at points where the ground state's bands lie at or near their edges, and where its own levels pointed to a narrower gap. So a place that symmetry doesn't fix is usually taken from those bands, and is only rough.", "Real 4f levels can lie within the gap, and absorb light below it.", "HSE06 can hold up moments and open a false gap in a compound that is really a metal, as many with one d electron or a mixed valence are.", "Coordinates of k are in the reciprocal axes of the conventional cell.", "The remaining notes are on the crystal's structure and ground state.", "Er is calculated as trivalent, with its 4f electrons held in the core, so their moment and levels are left out. Its PAW file is pslibrary's, regenerated with an added f projector that was set by agreement with VASP.", "r²SCAN+rVV10 can choose the wrong magnetic order, or give one to a crystal that really has none."], "caution": "The crystal's structure or ground state is in some doubt; see the notes after the results.", "structure": {"cell": {"a": 7.11, "b": 8.77, "c": 8.919, "alpha": 108.28, "beta": 97.33, "gamma": 105.54}, "sites": [["Er", "2i", 0.0289, 0.7131, 0.9134], ["Er", "2i", 0.1201, 0.0433, 0.7517], ["Er", "2i", 0.3629, 0.1362, 0.1775], ["Co", "1a", 0, 0, 0], ["Br", "2i", 0.088, 0.3739, 0.8204], ["Br", "2i", 0.2064, 0.7325, 0.6442], ["Br", "2i", 0.2656, 0.0899, 0.4661], ["Br", "2i", 0.3597, 0.4648, 0.2771], ["Br", "2i", 0.4499, 0.8141, 0.0893]], "relaxed_in": "r²SCAN+rVV10", "starting_structure": "a calculated one from the Materials Project"}, "values": {"band_gap_eV": 0.64, "gap_type": "indirect", "valence_top_at": "near k = (0.44, −0.21, 0)", "conduction_bottom_at": "near k = (0.07, 0.24, 0.03)", "least_direct_gap_eV": 0.71, "least_direct_gap_at": "near k = (−0.36, 0.26, 0.02)", "sizes_of_the_largest_moments_within_atomic_spheres_μB": {"Co": 0.91}}, "ground_state": {"method": "r²SCAN+rVV10", "program": "our DFT code", "energy_above_hull_meV_per_atom": 0, "band_gap_eV": 0.26, "magnetic_order_without_4f_moments": "ferromagnetic", "kind_of_order_is_decided_in_this_method": false}, "notes_on_the_results": {"notes": ["Both edges belong to the minority spin.", "The remaining notes are on the crystal's structure and ground state.", "The magnetic order is undecided, since the lowest states are too close to rank with confidence.", "The gap depends on the order: in r²SCAN+rVV10 and on the same k-points, another state, with opposed spins and no net moment, has a gap that is 0.11 eV wider."]}, "run_times": {"this_property": ["Our DFT code, HSE06 single point with band energies, 3 runs (17 atoms, 18 k-points, spin-polarised): from 16 min (bands at 11 k-points) to 20 min (bands at 14 k-points) on 16 vCPUs (AMD EPYC), summing to 53 min.", "Our DFT code, PBEsol+U single point, 4 runs (17 atoms, 8 k-points, spin-polarised): 32 to 34 s each on 4 vCPUs (AMD EPYC), summing to 2.2 min.", "Our DFT code, PBEsol+U search for the lowest filling of the orbitals (17 atoms, 8 k-points, spin-polarised, light settings): 22 s on 4 vCPUs (AMD EPYC).", "Together these used 14 vCPU-hours."]}}